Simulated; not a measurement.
{"formula": "PrOs2", "space_group": "Fd-3m", "property": "relaxed structure and formation energy", "method": {"name": "r²SCAN", "program": "our DFT code", "known_error": "On compounds of trivalent lanthanides with 4f in the core in our tests, it missed measured volumes by 1.5% and five formation enthalpies by 0.1 eV per atom on average. Its competing phases and elements may have used any of our builds. Put on one zero, their energies agreed within 0.13 meV per atom in nine of ten, but about one magnetic run in fifty ended in another state."}, "notes": ["A learned potential took the relaxation's first steps, and DFT finished it. No distortion of lower symmetry was looked for, except any that an order of spins or orbitals brings, so the crystal may be unstable against one.", "The values with spin–orbit coupling rest on a further run, with no atom moved. All the others leave it out. In our tests on six compounds, our DFT code and VASP differed by 0.01 eV per atom on average in the coupling's effect on the formation energy. The coupling's change in the states at the Fermi level is from a coarse mesh of k-points, which in our tests left it up to 0.06 per eV per atom off.", "The hull is built from a list of measured and predicted phases of these elements, in the same method. Most of those were relaxed by a learned potential and then loosely by DFT, which in a few left the potential's cell as it was.", "The states at the Fermi level are averaged over about 0.1 eV.", "The formation energy is relative to double hcp Pr and hcp Os.", "A real form can lie above another if it is made at high pressure or temperature. DFT can also misrank two forms, as r²SCAN puts rutile above anatase, and hcp Co above bcc.", "Pr is calculated as trivalent, with its 4f electrons held in the core, so their moment and levels are left out. Its PAW file is pslibrary's, regenerated with an added f projector that was set by agreement with VASP.", "Holding 4f in the core leaves false steps in formation energy from one lanthanide to the next. The energy above the hull mostly cancels these steps. A frozen 4f shell overstates the lanthanides' contraction.", "Its values with spin–orbit coupling are our DFT code's without it, plus the changes that VASP finds in r²SCAN, since our DFT code can't add it with our PAW files that hold 4f electrons in the core."], "structure": {"origin_choice": 2, "cell": {"a": 7.698}, "sites": [["Pr", "8a", 0.125, 0.125, 0.125], ["Os", "16d", 0.5, 0.5, 0.5]], "relaxed_in": "r²SCAN", "before_relaxation": {"source": "a measured one from the Crystallography Open Database", "space_group": "Fd-3m", "origin_choice": 2, "cell": {"a": 7.663}, "sites": [["Pr", "8a", 0.125, 0.125, 0.125], ["Os", "16d", 0.5, 0.5, 0.5]]}}, "values": {"formation_energy_eV_per_atom": -0.03, "energy_above_hull_meV_per_atom": 41, "band_gap_eV": 0.0, "states_at_fermi_level_per_eV_per_atom": 1.14, "unenhanced_sommerfeld_coefficient_mJ_per_K2_per_mol_of_atoms": 2.7, "density_g_per_cm3": 15.18, "volume_Å3_per_atom": 19.01, "magnetic_order_without_4f_moments": "none", "formation_energy_with_spin_orbit_eV_per_atom": -0.087, "band_gap_with_spin_orbit_eV": 0.0, "states_at_fermi_level_with_spin_orbit_per_eV_per_atom": 1.08, "dimensions_of_bonding": 3, "is_polar": false, "nearest_neighbours_Å": {"Os–Os": 2.72, "Pr–Os": 3.19}, "neighbours": {"Pr": "12 Os at 3.19 Å and 4 Pr at 3.33 Å", "Os": "6 Os at 2.72 Å and 6 Pr at 3.19 Å [icosahedron]"}, "lowest_mixture_of_other_formulas": [{"formula": "Pr2Os3", "space_group": "Immm", "share_of_atoms": 0.833, "formation_energy_eV_per_atom": -0.086, "structure_is_from": "Alexandria"}, {"formula": "Os", "share_of_atoms": 0.167}], "energy_above_that_mixture_meV_per_atom": 41}, "measured": ["Measured at an unlisted temperature: a = 7.663 Å (Compton and Matthias, Acta Crystallographica 12, 651, 1959; COD 2310881). The relaxed volume is 1.4% larger.", "Measured: volume 18.75 Å³/atom (diffraction)."], "notes_on_the_results": {"notes": ["Another structure of this formula, one from the Materials Project in space group P6_3/mmc, lies 32 meV per atom below the crystal. That structure has a formation energy of −0.062 eV per atom and 19.0 Å³ per atom, and is listed with 12 atoms in its primitive cell. On its own mesh of k-points, that structure's gap is zero in r²SCAN. The Materials Project or the COD lists a sample in that space group.", "The relaxed crystal is itself among the listed phases, one from the Materials Project, and the Materials Project or the COD lists a sample in its space group.", "No lower state came from starting with parallel or opposed spins. The first, coarse run had moments, which died in the relaxation."]}, "run_times": {"relaxation_and_ground_state": ["Our DFT code, r²SCAN single point, 16 runs: from 6 s (6 atoms, 7×7×7 k-mesh, light settings) to 37 s (12 atoms, 216 k-points, spin-polarised, light settings) on 4 vCPUs (AMD EPYC), summing to 3.6 min.", "Our DFT code, r²SCAN single point (12 atoms, 256 k-points, spin-polarised, light settings): 14 s on 16 vCPUs (AMD EPYC).", "Our DFT code, r²SCAN relaxation, 2 runs (6 atoms, 7×7×7 k-mesh, spin-polarised, 3 steps): 13 to 15 s each on 4 vCPUs (AMD EPYC).", "Our DFT code, r²SCAN single point with band energies (6 atoms, 7×7×7 k-mesh, bands at 72 k-points): 8 s on 4 vCPUs (AMD EPYC)."]}}